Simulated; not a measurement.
{"formula": "Y3Mg3IrPdCu", "space_group": "P-6", "property": "electric field gradients and quadrupole couplings", "method": {"name": "r²SCAN", "program": "our DFT code", "known_error": "These runs use's own PAW data, which differ from the ground state's."}, "notes": ["The gradients are for atoms at rest. Vzz is the tensor's principal value of largest size. A coupling is the size of eQVzz/h, for the isotope's tabulated quadrupole moment Q (Stone, IAEA, INDC(NDS)-0833, 2021).", "Spin–orbit coupling is left out, which can move the gradients at and beside Ir. In our tests it moved some heavy elements' by next to nothing, and Bi's in Bi₂Se₃ by over half."], "caution": "Some of these results are doubtful; see the notes after them.", "structure": {"cell": {"a": 7.451, "c": 3.95}, "sites": [["Y", "3j", 0.0747, 0.3193, 0], ["Mg", "3k", 0.4224, 0.3335, 0.5], ["Ir", "1b", 0, 0, 0.5], ["Pd", "1d", "1/3", "2/3", 0.5], ["Cu", "1e", "2/3", "1/3", 0]], "relaxed_in": "r²SCAN", "starting_structure": "a calculated one from the Open Quantum Materials Database"}, "values": {"sites": {"Y": {"Vzz_1e21_V_per_m2": 4.46, "asymmetry": 0.6}, "Mg": {"Vzz_1e21_V_per_m2": -0.56, "asymmetry": 0.43, "isotope": "25Mg", "quadrupole_coupling_size_MHz": 2.69, "highest_NQR_line_MHz": 0.78}, "Ir": {"Vzz_1e21_V_per_m2": 23.7, "asymmetry": 0.0, "Vzz_axis": "along c", "isotope": "191Ir", "quadrupole_coupling_size_MHz": 469, "highest_NQR_line_MHz": 234}, "Pd": {"Vzz_1e21_V_per_m2": 5.8, "asymmetry": 0.0, "isotope": "105Pd", "quadrupole_coupling_size_MHz": 92.6, "highest_NQR_line_MHz": 27.8}, "Cu": {"Vzz_1e21_V_per_m2": 0.99, "asymmetry": 0.0, "isotope": "63Cu", "quadrupole_coupling_size_MHz": 5.24, "highest_NQR_line_MHz": 2.62}}}, "ground_state": {"method": "r²SCAN", "program": "our DFT code", "energy_above_hull_meV_per_atom": 0, "magnetic_order": "none"}, "notes_on_the_results": {"notes": ["By Löwdin's projections in our DFT code, Ir's d orbitals hold 8.32 electrons, and dxy + dx²−y² − (dxz + dyz)/2 − dz² is +0.05, with z along the axis of Vzz. These counts move charge from anions to cations, so they compare only between sites with like neighbours, and to about 0.03 electron. A positive imbalance makes Vzz more positive, but uneven p orbitals, which aren't counted, often outweigh it.", "The gradient at Pd is what is left of large parts that cancel. In our repeats of gradients over 0.3 × 10²¹ V/m² that passed our other checks, our DFT code's and VASP's sizes differed by over a quarter at 3 of 36 sites of Pd.", "The gradient at Ir is less sure than the known error says.", "At Y, Mg, Pd and Cu, a coarser mesh of k-points may change the gradient by up to a quarter, or by 0.04 × 10²¹ V/m² where it is small."]}, "run_times": {"this_property": ["Our DFT code, r²SCAN single point with electric field gradients (9 atoms, 2,541 k-points): 3.1 min on 4 vCPUs (Intel Xeon).", "Our DFT code, r²SCAN single point with electric field gradients on a coarser k-mesh as a check (9 atoms, 1,200 k-points): 2.8 min on 4 vCPUs (Intel Xeon).", "Our DFT code, r²SCAN single point (9 atoms, 588 k-points): 36 s on 4 vCPUs (AMD EPYC).", "Together these used 26 vCPU-minutes."]}}